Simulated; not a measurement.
{"formula": "MgP2O6", "space_group": "C2/c", "property": "effective masses", "method": {"name": "r²SCAN without spin–orbit coupling or phonons, as the bare bands' conductivity masses, averaged over each edge's carriers at 300 K", "program": "The DFT code and BoltzTraP2 26.3.1", "known_error": "We have no test on bands as narrow as its holes', whose masses depend strongly on the functional, and whose real carriers often hop as small polarons, while in our tests the electrons' masses of 12 semiconductors were 8% off HSE06's."}, "notes": ["A carrier's mass is the harmonic mean over directions.", "The distance to the next band is the least at one k-point, among the states within 0.1 eV of the edge.", "Coordinates of k are in the reciprocal axes of the conventional cell.", "The remaining notes are on the crystal's structure and ground state.", "The gap in r²SCAN is typically 20 to 30% too narrow, by our tests."], "values": {"electron_mass_mₑ": 0.52, "electron_masses_by_direction_mₑ": {"at 20° from the normal to the bc plane": 0.49, "along b": 0.51, "at 20° from c": 0.57}, "electron_density_of_states_mass_mₑ": 0.52, "effective_density_of_conduction_states_at_300_K_per_cm3": 9.3e+18, "conduction_bottom_at": "Γ", "distance_to_the_next_conduction_band_eV": 1.79, "hole_mass_mₑ": 4.5, "hole_masses_by_direction_mₑ": {"along c": 2.1, "along b": 8.8, "normal to the bc plane": 14}, "hole_density_of_states_mass_mₑ": 7.0, "effective_density_of_valence_states_at_300_K_per_cm3": 4.6e+20, "valence_top_at": "near k = (0, 0.73, 0)", "distance_to_the_next_valence_band_eV": 0.01}, "structure": {"cell": {"a": 11.749, "b": 8.261, "c": 9.982, "beta": 119.04}, "sites": [["Mg", "4c", 0.25, 0.25, 0], ["Mg", "4e", 0, 0.5526, 0.25], ["P", "8f", 0.0088, 0.2383, 0.4768], ["P", "8f", 0.1972, 0.0096, 0.6967], ["O", "8f", 0.0289, 0.3809, 0.4033], ["O", "8f", 0.0493, 0.2588, 0.9185], ["O", "8f", 0.0759, 0.1072, 0.1517], ["O", "8f", 0.1444, 0.146, 0.5665], ["O", "8f", 0.2016, 0.4191, 0.8246], ["O", "8f", 0.2333, 0.0795, 0.8474]], "relaxed_in": "r²SCAN", "starting_structure": "a calculated one from the Materials Project"}, "ground_state": {"method": "r²SCAN", "program": "dft", "energy_above_hull_meV_per_atom": 0, "magnetic_order": "none"}, "run_times": {"this_property": ["r²SCAN single point with band energies, 5 runs (36 atoms, 30 k-points): from 14 s (bands at 44 k-points) to 59 s (bands at 320 k-points) on 16 vCPUs, summing to 3.5 min.", "r²SCAN single point with band energies (36 atoms, 30 k-points, bands at 1 k-point): 14 s on 4 vCPUs (AMD EPYC).", "BoltzTraP2, band interpolation and Boltzmann transport (36 atoms, 8 bands, 540 irreducible k-points): 5 s on 4 vCPUs (AMD EPYC).", "Together these used 58 vCPU-minutes."]}}